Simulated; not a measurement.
{"formula": "Cu2AsS3", "space_group": "Cc", "property": "plasma frequency and Fermi velocity", "method": {"name": "r²SCAN", "program": "The DFT code and BoltzTraP2 26.3.1", "known_error": "In our tests on 28 metals, its plasma frequencies missed the measured ones by 13% in the median and were mostly too high, most of all in the magnets Fe and FeSn, at 1.7 and 2.6 times the measured."}, "notes": ["BoltzTraP2 interpolated the bands from 728 irreducible k-points. The sums over the Fermi surface are at 300 K, without spin–orbit coupling. The plasma frequency is Drude's, unscreened. All electrons are taken to have one mean free path λ, which isn't calculated. Correlations that make electrons heavier are left out."], "caution": "The crystal's structure or ground state is in some doubt; see the notes after the results.", "structure": {"cell": {"a": 6.345, "b": 10.715, "c": 7.078, "beta": 111.11}, "sites": [["Cu", "4a", 0, 0.0615, 0], ["Cu", "4a", 0.0329, 0.2639, 0.5199], ["As", "4a", 0.009, 0.3743, 0.9821], ["S", "4a", 0.3748, 0.0526, 0.062], ["S", "4a", 0.3887, 0.3977, 0.1515], ["S", "4a", 0.4158, 0.2735, 0.6726]], "relaxed_in": "r²SCAN", "starting_structure": "a calculated one from the Alexandria database"}, "values": {"plasma_frequency_eV": 1.87, "rms_fermi_velocity_1e5_m_per_s": 1.96, "resistivity_times_mean_free_path_1e-16_ohm_m2": 29.7, "lowest_plasma_frequency_eV": 1.73, "highest_plasma_frequency_eV": 2.06, "resistivity_times_mean_free_path_along_best_axis_1e-16_ohm_m2": 25.6, "resistivity_times_mean_free_path_along_worst_axis_1e-16_ohm_m2": 33.7}, "ground_state": {"method": "r²SCAN", "program": "dft", "energy_above_hull_meV_per_atom": 90, "magnetic_order": "none"}, "notes_on_the_results": {"notes": ["The plasma frequency is 2.06 eV at 8° from a, 1.80 along b and 1.73 at 8° from the normal to the ab plane, with a root mean square of 1.87. On their own k-mesh, these sums have 0.65 states per eV and atom at the Fermi level.", "The resistivity times λ is 25.6 × 10⁻¹⁶ Ω m² at 10° from the normal to the bc plane, 31.1 at 10° from c and 33.7 along b, with a harmonic mean of 29.7.", "The remaining notes are on the crystal's structure and ground state.", "Another structure of this formula, one from Alexandria in space group Cmc2_1, lies 18 meV per atom below the crystal."]}, "run_times": {"this_property": ["r²SCAN single point with band energies, 5 runs (12 atoms, 216 k-points): from 18 s (bands at 107 k-points) to 40 s (bands at 320 k-points) on 16 vCPUs (AMD EPYC), summing to 2.6 min.", "BoltzTraP2, band interpolation and Boltzmann transport, 3 runs (12 atoms, 5 bands): from 2 s (107 irreducible k-points) to 4 s (728 irreducible k-points) on 4 vCPUs (AMD EPYC), summing to 8 s.", "Together these used 42 vCPU-minutes."]}}